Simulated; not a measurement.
{"formula": "TaB2", "space_group": "P6/mmm", "property": "an error bar on a formation energy", "method": {"name": "BEEF-vdW's ensemble, starting from the crystal as relaxed in r²SCAN", "program": "VASP 6.6.1", "settings": {"compare": "elements"}, "run_in": "BEEF-vdW", "as_run": ["Energies in BEEF-vdW, by VASP. Each spread is one standard deviation over its ensemble of functionals, with the structures and densities held.", "The crystal was relaxed again in BEEF-vdW, without spin, as its ground state had no moments, and its volume grew by 1.2%."], "by_quantity": ["formation energy: BEEF-vdW, with its ensemble's spread"], "in_general": "The crystal, its elements and competing phases are relaxed in BEEF-vdW, a trained functional with an ensemble of variants (Wellendorff et al., 2012). Of our 124 nonmagnetic compounds, 65% had a measured enthalpy within one spread. BEEF-vdW's formation enthalpies were 0.18 eV per atom too shallow for insulators, 0.12 for carbides, nitrides and borides, and about right for intermetallics. The spread misses errors that all variants share, as in NiO. VASP gives the energies, their parts, forces and stresses, and ASE makes the ensemble's members from the parts. Our own scripts step the structures to their minima, take differences between phases, and work out the members' spread and shares."}, "notes": ["Energies in BEEF-vdW, by VASP. Each spread is one standard deviation over its ensemble of functionals, with the structures and densities held.", "It wasn't set against any competing phase."], "values": {"formation_energy_in_BEEF-vdW_in_eV_per_atom": -0.653, "spread_of_the_formation_energy_over_BEEF-vdW's_ensemble_in_eV_per_atom": 0.138}, "structure": {"cell": {"a": 3.09, "c": 3.306}, "sites": [["Ta", "1a", 0, 0, 0], ["B", "2d", "1/3", "2/3", 0.5]], "relaxed_in": "r²SCAN", "starting_structure": "a measured one from the Crystallography Open Database"}, "notes_on_the_results": {"notes": ["The crystal was relaxed again in BEEF-vdW, without spin, as its ground state had no moments, and its volume grew by 1.2%.", "Formation energy: −0.653 eV per atom, with a spread of 0.138, from bcc Ta (space group Im-3m) and α-rhombohedral B (space group R-3m)."], "on_the_method": {"uncertainty_of_the_calculation": {"formation energy": "0.14 eV per atom"}}}, "run_times": {"this_calculation": ["VASP, BEEF-vdW single point (3 atoms, 6×6×6 k-mesh, light settings): 7 s on 16 vCPUs (AMD EPYC).", "The learned potential PET-OMat, finite-difference Hessian to precondition DFT's relaxation, 2 runs (3 atoms): 8 to 9 s each on 4 vCPUs (AMD EPYC).", "VASP, BEEF-vdW relaxation, 2 runs (3 atoms, 3 steps): 29 s (900 k-points) and 97 s (4,624 k-points) on 16 vCPUs.", "VASP, BEEF-vdW single point with its error ensemble, 3 runs: from 23 s (3 atoms, 4,624 k-points) to 36 s (12 atoms, 6×6×6 k-mesh) on 16 vCPUs, summing to 84 s.", "Together these used 59 vCPU-minutes."]}}